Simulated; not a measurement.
{"formula": "Sc3SnC", "space_group": "Pm-3m", "property": "optical response and colour of a metal", "method": {"name": "r²SCAN", "program": "dft", "known_error": "In our tests on 21 metals, its reflectance near 633 nm missed the measured one by 4 percentage points in the median, but by 19 to 28 in copper, TiN and AuAl₂, and in an earlier test by 38 in VN."}, "notes": ["The spectrum is that of independent particles, without local fields or spin–orbit coupling. The free electrons' damping isn't calculated, but taken as 0.1 eV. The transitions between bands are smeared by 0.1 eV, and their lifetimes, which would smooth peaks and dips, are left out.", "A reflectance is a flat surface's at normal incidence, and the colour is that of its mirror reflection in daylight. They and ε are means over polarisations. The film is free-standing and has that mean ε, and the sunlight is AM1.5G. The sphere is far smaller than the wavelength, and a value for a range is a mean over photon energy. The dip is the lowest clear local minimum from 390 to 750 nm, and its place is only rough.", "The lowest plasmon is taken as the first energy at which ε₁ rises through zero with an ε₂ under 2, or under 5 if that zero is sharp. The strongest peak of energy loss can lie far higher."], "values": {"unscreened_plasma_energy_of_free_electrons_eV": 2.99, "lowest_plasmon_eV": 0.65, "interband_onset_eV": 0.9, "width_of_clear_window_above_plasmon_eV": 0.25, "reflectance_percent": {"450 nm": 40, "550 nm": 46, "633 nm": 47, "650 nm": 47}, "permittivity_at_633_nm": {"ε1": 10, "ε2": 18}, "dip_in_reflectance": {"wavelength_nm": 440, "reflectance_percent": 40}, "interband_ε2": {"0.5 eV": 0.0, "0.75 eV": 0.05, "1 eV": 3.1, "1.25 eV": 14, "1.5 eV": 18, "2 eV": 18, "3 eV": 14, "5 eV": 8.0}, "colour_CIELAB": {"L*": 73, "a*": 0, "b*": 5, "C*": 5}, "sunlight_absorbed_by_an_opaque_piece_percent": 55, "daylight_through_a_10_nm_film_percent": 27, "absorption_of_a_small_sphere_in_water_um2_per_um3": {"400 to 700 nm": 12, "700 to 1350 nm": 3.2}, "mean_interband_ε2_from_800_to_2500_nm": 7.2}, "structure": {"cell": {"a": 4.523}, "sites": [["Sc", "3c", 0, 0.5, 0.5], ["Sn", "1a", 0, 0, 0], ["C", "1b", 0.5, 0.5, 0.5]], "relaxed_in": "r²SCAN", "starting_structure": "a calculated one from the Materials Project"}, "ground_state": {"method": "r²SCAN", "program": "dft", "energy_above_hull_meV_per_atom": 0, "magnetic_order": "none"}, "notes_on_the_results": {"notes": ["With the transitions between bands, the lowest plasmon lies at 0.65 eV, where the mean ε₁ rises through zero and ε₂, with the free electrons' part, is 3.2. With such a loss a zero counts only if its width is under a fifth of its energy, and this one's is 0.09 eV, which depends on the assumed damping.", "Up to 8 eV, the mean ε₂ of the transitions between bands has local peaks of 18 at 1.5 eV, 18 at 3.2 eV and 6.0 at 6.6 eV. It first reaches 1 at 0.90 eV. It stays under 1 from the plasmon up to 0.90 eV, which is a clear window of 0.25 eV.", "Between 0.5 and 5 eV, a small sphere of it in water absorbs with its most prominent peak at 0.61 eV, where its cross-section for each volume is 17 μm² per μm³ and ε is −3.2 + 3.8i. By 5 eV that cross-section has risen further, to 67. The sphere's plasmon needs ε₁ near −3.5 and a small ε₂."]}, "run_times": {"this_property": ["r²SCAN single point with independent-particle optics (5 atoms, 686 k-points, 43 empty bands): 1.9 min on 4 vCPUs (Intel Xeon)."]}}